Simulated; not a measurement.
{"material": "amorphous Zr₅₄La₃₁Hf₁₅ oxide", "nominal_atomic_percent": {"Hf": 5.27, "La": 10.9, "O": 64.85, "Zr": 18.98}, "how_its_cells_were_made": "The learned potential PET-MAD-S 1.6 cooled 6 melts of about 100 atoms (starting temperature 4100 to 4400 K) at 90 to 98 K/ps, with its pressure corrected to DFT's, to 45% of their starting temperature, and then to 300 K in a few ps. VASP, in r²SCAN+rVV10 without spin, then relaxed each glass's atoms and volume at 0 K. Springs kept the hot anions from pairing. So fast a quench leaves more disorder than a real glass has, and the composition may really crystallise or unmix.", "cell": "Number 4 of 6. One cell's values scatter about the glass's.", "atoms_in_the_cell": {"Hf": 5, "La": 12, "O": 66, "Zr": 19}, "structure": {"method": "A learned potential's quench, last relaxed in r²SCAN+rVV10 by our DFT code.", "cubic_cell_side_angstrom": 11.277, "positions_angstrom": {"Hf": [[9.26, 5.45, 10.87], [8.93, 9.05, 9.38], [2.68, 1.75, 0.92], [9.77, 1.2, 7.07], [4.06, 9.81, 6.47]], "La": [[5.75, 3.71, 10.67], [6.53, 7.63, 11.23], [3.59, 5.0, 2.08], [5.04, 1.35, 3.44], [0.06, 11.09, 11.09], [6.28, 0.11, 8.93], [1.22, 7.5, 10.77], [7.65, 0.03, 1.04], [8.15, 4.46, 7.3], [2.16, 6.84, 6.43], [2.36, 9.43, 3.04], [1.14, 4.03, 9.06]], "O": [[5.19, 6.25, 3.53], [4.09, 10.77, 8.25], [6.55, 10.27, 3.35], [0.1, 8.45, 2.85], [10.54, 2.37, 8.54], [8.98, 11.14, 10.16], [1.19, 5.91, 4.49], [9.62, 10.46, 7.7], [7.09, 1.74, 10.74], [6.12, 6.39, 8.9], [9.44, 6.82, 3.69], [10.57, 4.52, 3.26], [3.51, 0.11, 2.06], [4.07, 8.72, 4.66], [4.54, 5.75, 11.23], [5.93, 10.22, 11.26], [8.68, 7.07, 9.95], [1.67, 3.53, 1.59], [9.85, 10.51, 1.88], [3.88, 8.23, 10.38], [2.11, 6.55, 8.82], [11.01, 8.9, 9.47], [3.69, 0.26, 5.3], [8.55, 8.97, 0.31], [4.53, 8.67, 1.89], [7.37, 5.46, 0.73], [1.33, 10.95, 9.05], [1.1, 2.68, 4.66], [9.97, 6.68, 1.26], [6.75, 1.13, 5.09], [4.42, 7.89, 7.4], [8.6, 8.02, 7.47], [1.07, 4.67, 6.88], [9.14, 0.45, 5.18], [4.52, 3.54, 3.99], [8.33, 4.06, 9.67], [4.86, 2.09, 8.84], [7.56, 4.27, 4.01], [11.15, 8.19, 6.33], [6.09, 3.51, 6.56], [11.18, 5.39, 10.36], [6.17, 10.06, 6.71], [3.67, 0.48, 10.82], [7.39, 7.58, 2.34], [4.35, 2.9, 1.16], [9.39, 4.06, 1.19], [9.82, 5.64, 6.1], [4.01, 5.19, 6.28], [8.06, 1.59, 8.05], [2.6, 2.15, 7.29], [2.14, 9.38, 6.71], [0.89, 1.03, 1.68], [9.57, 2.96, 5.87], [6.92, 9.04, 9.1], [7.08, 8.31, 5.17], [9.24, 9.43, 4.25], [1.86, 2.14, 10.36], [6.9, 6.08, 6.26], [10.28, 1.94, 0.13], [1.09, 10.99, 4.2], [0.36, 0.42, 6.65], [3.82, 4.46, 9.01], [1.82, 6.55, 1.63], [1.87, 9.53, 0.62], [9.93, 1.72, 3.17], [7.19, 1.81, 2.56]], "Zr": [[3.96, 9.88, 0.3], [11.23, 4.28, 5.3], [7.45, 10.41, 5.12], [8.44, 5.37, 2.52], [8.18, 2.25, 4.21], [9.28, 8.47, 2.19], [0.33, 9.79, 7.62], [4.26, 3.42, 7.37], [4.14, 6.54, 9.27], [11.02, 2.85, 1.84], [0.24, 6.41, 2.81], [5.73, 8.22, 3.5], [10.47, 11.07, 3.68], [1.86, 1.12, 5.54], [9.39, 7.57, 5.66], [8.93, 2.07, 9.92], [5.6, 4.93, 5.02], [2.9, 0.92, 9.0], [6.53, 7.83, 7.36]]}}, "density": {"method": "The volume that VASP's r²SCAN+rVV10 gave after the learned potential's quench.", "known_error": "It was 4% from the measured density (root mean square) in 45 oxide glasses and dense films.", "g_per_cm3": 6.19}, "thermal_conductivity": {"method": "Calculated by the harmonic theory of Allen and Feldman, in r²SCAN+rVV10 without spin, by our plane-wave PAW DFT code. That relaxed the cell's atoms again at its volume, to 0.003 eV/Å, and found its force constants by perturbation theory, at 500 eV and Γ. They were interpolated to 4×4×4 wavevectors, with the long-ranged forces of the Born charges. A mode's diffusivity sums its couplings to the others by the heat flux, and we gave that sum's delta function a Gaussian's standard deviation of 0.99 meV, which is four spacings of the lower half of the modes. The modes have Bose–Einstein statistics, and the structure is frozen at every temperature. Anharmonicity, the long free paths of sound waves, any electrons' heat and a film's interfaces are left out.", "known_error": "It usually reads low, and it failed its check on films. For about 55 bulk oxide glasses at room temperature, it gave a median 0.8 of the measured value, and 0.65 to 1.1 for eight in ten. About a quarter of those were measured as diffusivities, which we multiplied by our own heat capacities. For 19 oxide and nitride films the median was 0.8 too, but that range was 0.5 to 1.6, and it predicted the changes between one laboratory's films no better than assuming none. In–Zn and In–Ga–Zn oxides read 0.45 to 0.75, and no oxide of Hf or Zr could be checked. Other temperatures are nearly unchecked, and the cold values can be much lower still, as Si₃N₄'s was at 100 K.", "at_300_k_w_per_m_k": 0.823, "along_x_y_and_z_at_300_k_w_per_m_k": [0.773, 0.896, 0.799], "by_temperature_w_per_m_k": {"100 K": 0.428, "150 K": 0.585, "200 K": 0.696, "250 K": 0.771, "300 K": 0.823, "400 K": 0.885, "500 K": 0.919, "600 K": 0.938}}, "dielectric_response": {"method": "Perturbation theory in r²SCAN+rVV10 by our DFT code, on a shifted 2×2×2 mesh, with the ions' part from the harmonic modes at Γ. One soft mode can dominate that part in a cell.", "known_error": "These weren't themselves checked against measurements. In 356 oxide cells both constants were a median 2% above those of a method in VASP, whose static constant erred by about 25% against measured oxides. That one was 1.6 to 1.8 times too high for five of nine films with much La or Zr, and only 0.4 to 0.6 of the four highest measured constants, those of Nb₂O₅, SrTa₂O₆, LaLuO₃ and a bismuth borate.", "electronic_dielectric_constant": 4.42, "static_dielectric_constant": 22.9, "mean_born_charges_e": {"Hf": 5.07, "La": 4.24, "O": -2.6, "Zr": 5.03}}, "run_times": ["r²SCAN+rVV10 relaxation, perturbation theory with a field and Allen–Feldman sums in our DFT code (102 atoms): 652 s on 16 vCPUs (AMD EPYC)."]}